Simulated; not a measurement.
{"formula": "Na8TiAs4", "space_group": "Fd-3m", "property": "phonon spectrum", "method": {"name": "harmonic phonons by finite displacements in r²SCAN", "program": "The DFT code for the forces and phonopy 4.13 for the interpolation, with our own scripts for the force constants and sums", "known_error": "In our tests of r²SCAN on insulators without moments, the highest optical frequency at Γ, without any longitudinal shift, was typically 1.3% from the measured one (91 crystals) and the entropy at 298 K 1.2% (62), with nine in ten within about 6 and 4%, but one soft polar mode was 30% too low."}, "notes": ["The force constants are from frozen waves at 3 distinct wavevectors, on a superlattice that is at least 19 Å across.", "The LO–TO splitting is from Born charges and ε∞ found by perturbation theory with r²SCAN.", "The optical frequencies at Γ are without the shift of the longitudinal modes.", "The sums over the modes are given whether or not the crystal survives to each temperature, and leave out anharmonicity and thermal expansion.", "An instability between the calculated wavevectors could be missed, as could a weak one to a uniform strain.", "The Debye temperature is that of a Debye spectrum with the same mean frequency, and can lie far from the usual one, which rests on the sound waves.", "The dispersion's lines are in the reciprocal axes of the conventional cell, and run from Γ up to the wave that doubles the primitive cell. A point with * is interpolated, which is least sure for the lowest branches, and can make a real mode imaginary. At ζ = 0 the longitudinal modes have their shift for that direction.", "The remaining notes are on the crystal's structure and ground state.", "The gap in r²SCAN is typically 20 to 30% too narrow, by our tests."], "values": {"has_imaginary_modes": false, "highest_frequency_cm-1": 319, "optical_frequencies_at_gamma_cm-1": [80, 80, 80, 86, 86, 90, 90, 94, 94, 94, 96, 96, 96, 97, 97, 97, 98, 98, 98, 110, 110, 110, 117, 117, 117, 127, 127, 127, 131, 131, 131, 132, 132, 138, 138, 138, 141, 141, 143, 144, 144, 144, 148, 151, 151, 151, 153, 153, 153, 167, 167, 179, 179, 179, 194, 194, 194, 198, 198, 198, 204, 206, 208, 208, 208, 210, 210, 210, 229, 301, 301, 301, 317, 317, 317], "highest_longitudinal_frequency_at_gamma_cm-1": 319, "frequencies_at_zone_boundary_cm-1": {"L": [37, 37, 65, 65, 80, 83, 85, 85, 85, 89, 93, 93, 93, 93, 97, 97, 99, 102, 106, 106, 112, 112, 115, 115, 115, 115, 118, 119, 121, 121, 121, 125, 125, 131, 131, 131, 133, 137, 137, 139, 139, 141, 141, 142, 142, 142, 151, 151, 158, 158, 158, 161, 161, 162, 182, 185, 186, 186, 190, 192, 192, 199, 199, 204, 204, 206, 209, 211, 211, 218, 226, 230, 299, 299, 313, 314, 314, 314], "X": [49, 49, 71, 71, 74, 74, 76, 76, 79, 79, 98, 98, 101, 101, 105, 105, 108, 108, 109, 109, 109, 109, 110, 110, 116, 116, 116, 116, 119, 119, 121, 121, 130, 130, 130, 130, 136, 136, 136, 136, 137, 137, 141, 141, 144, 144, 152, 152, 154, 154, 161, 161, 162, 162, 179, 179, 184, 184, 191, 191, 198, 198, 199, 199, 208, 208, 211, 211, 212, 212, 230, 230, 301, 301, 312, 312, 313, 313]}, "dispersion_cm-1": {"(ζ, 0, 0)": {"ζ = 0": [0, 0, 0, 80, 80, 80, 86, 86, 90, 90, 94, 94, 94, 96, 96, 97, 97, 97, 98, 98, 98, 98, 110, 110, 117, 117, 117, 117, 127, 127, 127, 131, 131, 132, 132, 133, 138, 138, 138, 141, 141, 143, 145, 145, 145, 148, 151, 151, 152, 153, 153, 153, 167, 167, 179, 179, 179, 194, 194, 198, 198, 198, 204, 206, 207, 208, 208, 210, 210, 210, 229, 229, 301, 301, 301, 317, 317, 319], "ζ = 1/2*": [30, 30, 46, 73, 79, 79, 80, 86, 86, 88, 93, 96, 97, 97, 98, 98, 99, 102, 102, 103, 103, 111, 113, 113, 115, 115, 120, 120, 122, 122, 126, 128, 128, 130, 132, 132, 134, 136, 136, 136, 140, 141, 141, 143, 144, 145, 153, 153, 155, 156, 158, 158, 158, 166, 180, 180, 187, 188, 192, 192, 194, 199, 199, 207, 208, 208, 211, 211, 211, 213, 229, 229, 300, 300, 305, 315, 315, 318], "ζ = 1": [49, 49, 71, 71, 74, 74, 76, 76, 79, 79, 98, 98, 101, 101, 105, 105, 108, 108, 109, 109, 109, 109, 110, 110, 116, 116, 116, 116, 119, 119, 121, 121, 130, 130, 130, 130, 136, 136, 136, 136, 137, 137, 141, 141, 144, 144, 152, 152, 154, 154, 161, 161, 162, 162, 179, 179, 184, 184, 191, 191, 198, 198, 199, 199, 208, 208, 211, 211, 212, 212, 230, 230, 301, 301, 312, 312, 313, 313]}, "(ζ, ζ, 0)": {"ζ = 0": [0, 0, 0, 80, 80, 80, 86, 86, 90, 90, 94, 94, 94, 96, 96, 97, 97, 97, 98, 98, 98, 98, 110, 110, 117, 117, 117, 117, 127, 127, 127, 131, 131, 132, 132, 133, 138, 138, 138, 141, 141, 143, 145, 145, 145, 148, 151, 151, 152, 153, 153, 153, 167, 167, 179, 179, 179, 194, 194, 198, 198, 198, 204, 206, 207, 208, 208, 210, 210, 210, 229, 229, 301, 301, 301, 317, 317, 319], "ζ = 1/2*": [35, 46, 60, 68, 72, 78, 82, 85, 89, 92, 94, 95, 96, 96, 98, 100, 100, 101, 103, 105, 107, 110, 113, 116, 116, 117, 119, 120, 122, 124, 124, 125, 126, 126, 127, 131, 136, 136, 138, 138, 140, 140, 141, 143, 144, 145, 148, 150, 154, 159, 161, 162, 162, 162, 180, 183, 186, 186, 186, 196, 197, 200, 202, 203, 204, 204, 210, 210, 213, 216, 227, 228, 300, 305, 305, 314, 314, 316], "ζ = 1": [49, 49, 71, 71, 74, 74, 76, 76, 79, 79, 98, 98, 101, 101, 105, 105, 108, 108, 109, 109, 109, 109, 110, 110, 116, 116, 116, 116, 119, 119, 121, 121, 130, 130, 130, 130, 136, 136, 136, 136, 137, 137, 141, 141, 144, 144, 152, 152, 154, 154, 161, 161, 162, 162, 179, 179, 184, 184, 191, 191, 198, 198, 199, 199, 208, 208, 211, 211, 212, 212, 230, 230, 301, 301, 312, 312, 313, 313]}, "(ζ, ζ, ζ)": {"ζ = 0": [0, 0, 0, 80, 80, 80, 86, 86, 90, 90, 94, 94, 94, 96, 96, 97, 97, 97, 98, 98, 98, 98, 110, 110, 117, 117, 117, 117, 127, 127, 127, 131, 131, 132, 132, 133, 138, 138, 138, 141, 141, 143, 145, 145, 145, 148, 151, 151, 152, 153, 153, 153, 167, 167, 179, 179, 179, 194, 194, 198, 198, 198, 204, 206, 207, 208, 208, 210, 210, 210, 229, 229, 301, 301, 301, 317, 317, 319], "ζ = 1/4*": [23, 23, 44, 74, 74, 82, 86, 86, 90, 90, 93, 94, 94, 95, 96, 96, 99, 101, 101, 101, 104, 104, 113, 113, 117, 117, 118, 121, 124, 127, 127, 127, 127, 129, 133, 133, 134, 136, 136, 140, 140, 141, 142, 142, 143, 146, 151, 151, 155, 157, 157, 159, 163, 163, 181, 183, 183, 188, 194, 194, 197, 198, 198, 207, 207, 208, 210, 210, 210, 215, 227, 229, 300, 300, 306, 316, 316, 318], "ζ = 1/2": [37, 37, 65, 65, 80, 83, 85, 85, 85, 89, 93, 93, 93, 93, 97, 97, 99, 102, 106, 106, 112, 112, 115, 115, 115, 115, 118, 119, 121, 121, 121, 125, 125, 131, 131, 131, 133, 137, 137, 139, 139, 141, 141, 142, 142, 142, 151, 151, 158, 158, 158, 161, 161, 162, 182, 185, 186, 186, 190, 192, 192, 199, 199, 204, 204, 206, 209, 211, 211, 218, 226, 230, 299, 299, 313, 314, 314, 314]}}, "density_of_states": {"bin_width_cm-1": 20, "percent_of_modes": [0, 1, 2, 5, 12, 15, 18, 12, 5, 10, 10, 3, 0, 0, 0, 7]}, "mean_frequency_cm-1": 151, "mean_frequency_by_element_cm-1": {"Na": 149, "Ti": 255, "As": 129}, "debye_temperature_of_the_mean_frequency_K": 289, "widest_gap_cm-1": 69, "branch_groups": [{"branches": 54, "range_cm-1": [0, 167], "kinetic_energy_percent": {"Na": 61, "As": 36}}, {"branches": 16, "range_cm-1": [179, 218], "kinetic_energy_percent": {"Na": 82, "As": 17}}, {"branches": 2, "range_cm-1": [226, 230], "kinetic_energy_percent": {"Na": 65, "As": 34}}, {"branches": 6, "range_cm-1": [299, 319], "kinetic_energy_percent": {"Ti": 72, "As": 16, "Na": 11}}], "zero_point_energy_meV_per_atom": 28.0, "vibrational_free_energy_meV_per_atom": {"50 K": 27, "100 K": 23, "200 K": 3, "298 K": -29, "600 K": -171, "1000 K": -417}, "vibrational_entropy_J_per_K_mol_atoms": {"50 K": 3.7, "100 K": 12.6, "200 K": 26.5, "298 K": 35.7, "600 K": 52.7, "1000 K": 65.3}, "isochoric_heat_capacity_J_per_K_mol_atoms": {"50 K": 8.2, "100 K": 17.1, "200 K": 22.4, "298 K": 23.7, "600 K": 24.6, "1000 K": 24.8}, "isochoric_specific_heat_at_298_K_J_per_g_K": 0.58, "mean_on_site_force_constant_N_per_m": {"Na": 33, "Ti": 206, "As": 87}, "rms_displacement_along_one_axis_at_298_K_Å": {"Na": 0.152, "Ti": 0.095, "As": 0.11}, "rms_displacement_along_one_axis_at_0_K_Å": {"Na": 0.075, "Ti": 0.044, "As": 0.046}}, "structure": {"origin_choice": 2, "cell": {"a": 13.719}, "sites": [["Na", "16c", 0, 0, 0], ["Na", "48f", 0.4039, 0.125, 0.125], ["Ti", "8a", 0.125, 0.125, 0.125], ["As", "32e", 0.23, 0.23, 0.23]], "relaxed_in": "r²SCAN", "starting_structure": "a calculated one from the Materials Project"}, "ground_state": {"method": "r²SCAN", "program": "dft", "energy_above_hull_meV_per_atom": 0, "magnetic_order": "none"}, "notes_on_the_results": {"notes": ["The zone's boundary is listed only where a wave doubles the cell. The softest mode there has 60% of its kinetic energy on As, 30% on Na and 10% on Ti, and moves the atoms mostly across the wavevector. Na moves furthest."]}, "run_times": {"this_property": ["r²SCAN single point (26 atoms, 4×4×4 k-mesh): 34 s on 4 vCPUs (AMD EPYC).", "r²SCAN single point, 22 runs: from 36 s (26 atoms, 4×4×4 k-mesh) to 99 s (52 atoms, 32 k-points) on 16 vCPUs (AMD EPYC), summing to 26 min.", "r²SCAN DFPT permittivity and Born charges with their ground state (26 atoms, 3×3×3 k-mesh, further k-points of its own for the field's response): 21 s on 16 vCPUs (AMD EPYC).", "phonopy, phonon spectrum and thermal properties from given force constants (26 atoms): 3 s on 4 vCPUs (AMD EPYC).", "phonopy, phonon density of states from given force constants (26 atoms): 4 s on 4 vCPUs (AMD EPYC).", "phonopy, phonon dispersion from given force constants (26 atoms): 3 s on 4 vCPUs (AMD EPYC).", "Together these used 7.1 vCPU-hours."]}}